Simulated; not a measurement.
{"material": "amorphous In₄₁Sn₃₉Zr₂₀ oxide", "family": "amorphous oxide semiconductors", "design": {"base": "In", "second": "Zr", "second_percent": 20, "third": "Sn", "third_percent": 39, "fourth": null, "fourth_percent": 0}, "nominal_atomic_percent": {"In": 14.67, "O": 64.22, "Sn": 13.95, "Zr": 7.16}, "method": "One cell of this glass, which learned potentials quenched from the melt and DFT then relaxed. One cell's values scatter about the glass's. Springs kept the hot anions from pairing. So fast a quench leaves more disorder than a real glass has, and the composition may really crystallise or unmix. VASP then calculated the cells in r²SCAN+rVV10 at one k-point, without spin. A cell counts as relaxed if no force is over 0.15 eV/Å. A learned potential proposes how the ions follow a strain or a field, and directions in which it slides are pinned. That can leave one cell's modulus a fifth too high. The moduli are Voigt's averages, an upper bound. Neighbours are counted within 1.32 times the cation's usual distance to its three nearest anions, and their means are over the cations. The mean bond length averages each kind of bond's median. The formation energy is from the elements' crystals and molecules, whose runs had their own cutoff and k-meshes, with no correction. The electrons' responses are plain r²SCAN's. ε∞ is from our DFT code, by perturbation theory on a 3×3×3 mesh, with the cells as VASP had relaxed them. The ions' part of κ is VASP's, with Born charges from a finite field at one k-point. The spectrum is VASP's, of independent electrons on a 3×3×3 mesh, with the empty bands raised by HSE06's shift. Tauc's line is fitted where α is 30,000 to 200,000 per cm, and no gap is given where it ends well below the cells' lowest transitions. The index is at 633 nm, from our DFT code's ε∞, with that spectrum's dispersion.", "check_against_measurements": {"summary": "Against measurements on dense films and bulk glasses of oxides and oxynitrides, this method's mean error, and its root-mean-square error in a change, were: density 1% low and 5% (45 cases); Young's modulus 18% low and 21% (29 cases); index 1% high and 3% (34 cases); dielectric constant κ 3% low and 37% (76 cases); Tauc gap 13% low and 23% (31 cases, and 1 with no value). Over amorphous materials of all sorts, they were 1% high and 2% for 50 bond lengths, and 1% high and 13% for 53 coordination numbers. No formation energy or thermal conductivity was compared. Those cases had ε∞ from VASP's finite field at one k-point, so the index and κ with our DFT code's ε∞ haven't been compared with measurements.", "properties": {"density": {"bar": "met", "least_change_taken_as_resolved": "12%"}, "Young's modulus": {"bar": "missed, with an error in a change of 21% (23% among films), against a bar of 11% and 64% for predicting no change", "least_change_taken_as_resolved": "26%"}, "refractive index": {"bar": "missed, with an error in a change of 4.1% among films, against a bar of 3.5% and 19% for predicting no change", "least_change_taken_as_resolved": "7%"}, "dielectric constant κ": {"bar": "missed, with an error in a change of 37% (45% among films), against a bar of 15% and 90% for predicting no change", "least_change_taken_as_resolved": "57%"}, "mean bond length": {"bar": "missed, with an error in a change of 2.7% among films, against a bar of 2% and 22% for predicting no change", "least_change_taken_as_resolved": "4%"}, "mean coordination number": {"bar": "missed, with an error in a change of 13% (15% among films), against a bar of 10% and 69% for predicting no change", "least_change_taken_as_resolved": "17%"}}}, "atoms_in_the_cell": {"In": 14, "O": 63, "Sn": 14, "Zr": 7}, "density_g_per_cm3": 6.234, "youngs_modulus_gpa": 122.507, "mean_coordination": 5.971, "mean_bond_length_angstrom": 2.115, "formation_energy_ev_per_atom": -2.161, "static_dielectric_constant": 15.345, "refractive_index": 2.095, "bulk_modulus_gpa": 95.022, "shear_modulus_gpa": 47.663, "electronic_dielectric_constant": 4.213, "hse06_gap_between_levels_at_gamma_ev": 2.925, "failures": [], "structure_from_the_learned_potential": {"cubic_cell_side_angstrom": 10.951, "positions_angstrom": {"In": [[3.263, 3.682, 2.233], [4.377, 10.394, 9.745], [7.046, 1.329, 5.373], [10.156, 10.067, 10.072], [4.119, 6.327, 3.647], [4.608, 5.824, 8.352], [10.06, 10.041, 5.189], [5.418, 1.976, 8.264], [9.639, 7.191, 8.18], [8.678, 7.441, 2.847], [2.04, 10.142, 1.515], [8.097, 1.726, 10.604], [4.258, 8.836, 6.932], [7.894, 3.109, 2.929]], "O": [[3.518, 1.156, 8.555], [8.648, 5.726, 9.293], [10.457, 5.993, 2.119], [2.149, 6.731, 4.448], [2.557, 7.324, 7.353], [5.706, 10.258, 7.801], [5.288, 8.63, 10.563], [0.314, 0.75, 6.388], [8.576, 0.012, 6.364], [7.385, 2.11, 7.387], [4.933, 2.02, 6.076], [6.862, 8.432, 4.643], [5.703, 7.373, 7.407], [8.198, 1.102, 3.616], [3.434, 0.26, 0.482], [3.007, 10.359, 3.42], [8.699, 6.288, 4.511], [1.355, 2.893, 2.671], [5.607, 10.872, 4.628], [8.835, 7.691, 0.758], [9.257, 9.377, 3.346], [8.689, 0.273, 8.961], [9.817, 3.67, 3.636], [0.108, 10.553, 0.913], [4.358, 3.14, 0.524], [4.124, 7.996, 2.352], [9.822, 2.869, 6.15], [7.984, 4.806, 1.315], [6.798, 3.348, 4.668], [6.827, 3.31, 9.848], [0.377, 0.625, 8.906], [10.727, 4.318, 0.019], [3.683, 4.339, 4.142], [9.453, 2.139, 1.375], [3.462, 4.794, 6.841], [5.639, 5.847, 5.045], [0.285, 6.913, 10.523], [4.143, 8.363, 4.89], [0.015, 0.593, 3.735], [5.125, 5.474, 1.868], [0.831, 4.373, 5.189], [4.27, 1.86, 2.949], [8.188, 8.742, 9.488], [2.636, 5.757, 1.618], [10.883, 6.023, 6.894], [2.374, 8.339, 0.279], [5.794, 4.186, 7.616], [9.331, 2.868, 9.041], [8.51, 8.289, 6.824], [3.18, 6.431, 9.763], [5.627, 5.842, 10.268], [0.646, 8.869, 5.674], [8.431, 10.672, 0.57], [3.026, 10.437, 6.125], [5.949, 10.438, 1.722], [6.751, 8.015, 2.109], [6.736, 2.426, 1.354], [8.231, 5.29, 6.78], [5.912, 0.856, 10.178], [2.358, 2.007, 5.295], [2.814, 9.526, 8.644], [0.065, 8.716, 8.669], [1.125, 8.561, 2.679]], "Sn": [[1.132, 7.007, 1.43], [5.059, 1.253, 1.179], [9.429, 5.84, 0.175], [1.929, 0.277, 7.658], [7.835, 4.026, 8.263], [5.035, 3.994, 5.597], [1.793, 7.804, 9.253], [9.756, 1.462, 7.656], [1.857, 5.799, 6.186], [7.636, 9.796, 7.865], [2.16, 8.787, 4.457], [6.107, 4.313, 0.531], [3.829, 0.863, 4.686], [10.736, 3.68, 1.824]], "Zr": [[7.137, 9.04, 0.429], [5.521, 9.214, 3.352], [7.097, 6.942, 5.844], [0.55, 2.298, 4.761], [9.79, 4.849, 5.471], [4.292, 6.966, 0.53], [9.531, 0.19, 2.343]]}}, "structure_relaxed_by_dft": {"cubic_cell_side_angstrom": 10.94, "positions_angstrom": {"In": [[3.253, 3.681, 2.231], [4.361, 10.396, 9.732], [7.043, 1.32, 5.367], [10.181, 10.082, 10.063], [4.118, 6.319, 3.651], [4.614, 5.812, 8.349], [10.042, 10.006, 5.189], [5.422, 1.974, 8.259], [9.63, 7.185, 8.174], [8.603, 7.449, 2.85], [2.053, 10.132, 1.529], [8.096, 1.726, 10.596], [4.243, 8.824, 6.931], [7.894, 3.118, 2.937]], "O": [[3.511, 1.17, 8.545], [8.629, 5.725, 9.289], [10.463, 5.965, 2.12], [2.144, 6.716, 4.444], [2.541, 7.321, 7.345], [5.696, 10.258, 7.784], [5.265, 8.636, 10.543], [0.291, 0.735, 6.373], [8.548, 0.002, 6.348], [7.396, 2.106, 7.385], [4.934, 2.01, 6.081], [6.873, 8.389, 4.58], [5.707, 7.373, 7.401], [8.205, 1.111, 3.616], [3.441, 0.263, 0.491], [3.025, 10.343, 3.427], [8.684, 6.27, 4.493], [1.354, 2.881, 2.668], [5.606, 10.848, 4.634], [8.831, 7.702, 0.763], [9.243, 9.369, 3.335], [8.692, 0.258, 8.946], [9.819, 3.659, 3.631], [0.13, 10.557, 0.917], [4.361, 3.138, 0.526], [4.08, 8.001, 2.357], [9.81, 2.853, 6.118], [7.974, 4.822, 1.323], [6.786, 3.341, 4.67], [6.834, 3.317, 9.853], [0.389, 0.65, 8.898], [10.697, 4.306, 10.939], [3.678, 4.326, 4.142], [9.452, 2.141, 1.365], [3.458, 4.787, 6.841], [5.631, 5.835, 5.055], [0.289, 6.902, 10.507], [4.149, 8.343, 4.891], [0.045, 0.572, 3.725], [5.123, 5.482, 1.874], [0.831, 4.371, 5.178], [4.253, 1.855, 2.956], [8.143, 8.711, 9.461], [2.632, 5.743, 1.602], [10.866, 5.997, 6.903], [2.371, 8.336, 0.279], [5.793, 4.173, 7.617], [9.334, 2.872, 9.021], [8.509, 8.286, 6.801], [3.188, 6.439, 9.748], [5.622, 5.838, 10.264], [0.643, 8.836, 5.673], [8.443, 10.661, 0.56], [3.018, 10.421, 6.122], [5.951, 10.434, 1.718], [6.692, 7.987, 2.05], [6.735, 2.43, 1.368], [8.221, 5.288, 6.77], [5.927, 0.847, 10.167], [2.351, 1.991, 5.339], [2.792, 9.525, 8.64], [0.056, 8.719, 8.664], [1.116, 8.557, 2.687]], "Sn": [[1.132, 7.004, 1.442], [5.061, 1.258, 1.188], [9.422, 5.849, 0.183], [1.927, 0.297, 7.641], [7.831, 4.03, 8.262], [5.026, 3.981, 5.596], [1.787, 7.8, 9.246], [9.726, 1.464, 7.638], [1.853, 5.787, 6.183], [7.621, 9.785, 7.85], [2.161, 8.768, 4.454], [6.104, 4.313, 0.542], [3.825, 0.859, 4.696], [10.732, 3.682, 1.809]], "Zr": [[7.132, 9.041, 0.393], [5.499, 9.208, 3.339], [7.095, 6.933, 5.842], [0.545, 2.286, 4.755], [9.781, 4.844, 5.453], [4.29, 6.978, 0.53], [9.535, 0.194, 2.343]]}}, "run_times": ["r²SCAN response to a field in our DFT code, 4 runs (98 to 103 atoms): 27 to 34 s each on one H100."]}